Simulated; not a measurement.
{"material": "amorphous Al₀.₆Be₀.₄O₁.₁₁N₀.₁₂ on 4H-SiC", "family": "amorphous insulators on GaN and silicon carbide", "design": {"channel": "4H-SiC", "host": "Al", "guest": "Be", "share": 0.4, "nitrogen": 0.1}, "what": "one cell of amorphous Al₀.₆Be₀.₄O₁.₁₁N₀.₁₂", "formula": "Al36Be24N8O66", "method": "Quenched from the melt with the learned potential PET-MAD, which also gave the vibrations, and relaxed with its cell in r²SCAN (our DFT code). The gap with vibrations is from one snapshot, so its difference from the gap at rest is noisy. A gap is at Γ. It passes over one filled level for every 20 anions, and up to as many empty ones that are spread over fewer than ten atoms. The optical permittivity is from r²SCAN in VASP.", "check_against_measurements": {"summary": "Barriers for holes were compared with 18 photoemission values from three groups, mostly of simple oxides on GaN. A change of insulator within one group's values was 0.63 eV off, against 1.03 eV for predicting no change, but among the metal oxides alone it was hardly better than predicting no change. Barriers for electrons failed the same check (1.6 eV off, no better than no change), and oxynitrides, the interface's own dipole and the other properties are unchecked.", "properties": {"barrier for holes": {"bar": "missed, with an error in a change of 0.63 eV, where 0.5 was allowed and predicting no change gives 1.03", "least_change_taken_as_resolved": "0.65 eV"}}, "failed": {"barrier for electrons": "an error in a change of 1.63 eV, against a bar of 0.50 and 1.60 for predicting no change"}}, "known_limit": "Against 12 measured cases on GaN and SiC, ten of this method's conduction edges were within about 0.8 eV, as often high as low. MgO's was about 3 eV too low, and that of an oxide of Al and Ti 1.5 eV too high. So a change in the barrier for electrons between insulators was no better than predicting none.", "caveats": ["By our own rule, a cell is partly crystallised if its cations' strongest Bragg peak is over half a perfect crystal's. Glassy ones have 0.15 to 0.4 of it, and some lie between.", "The hybrid's gaps of these glasses can miss those of real films by about 2 eV either way. Silica's is 9.9 eV against a measured 8.9 (Afanas'ev and Stesmans, 2000), and MgO's barriers on GaN are 2.3 eV for holes and 0.1 for electrons, against a measured 1.2 and 2.8 (Supardan and colleagues, 2019)."], "quench_ps": 13.8, "partly_crystallised": false, "density_g_cm3": 2.656, "optical_permittivity_zz": 2.761, "gap_ev": {"r2scan": 4.087, "hse06": 5.06, "dielectric_dependent_pbe0": 6.823, "dielectric_dependent_pbe0_with_vibrations": 6.652}, "cations": {"Al": {"anions_around": 4.167, "median_bond_angstrom": 1.803}, "Be": {"anions_around": 3.625, "median_bond_angstrom": 1.62}}, "largest_force_left_ev_angstrom": 0.045, "structure_from_learned_potential": {"lattice_angstrom": [[11.405, 0.0, 0.0], [0.0, 11.405, 0.0], [0.0, 0.0, 11.405]], "sites_fractional": [["O", 0.7501, 0.8866, 0.6888], ["O", 0.3308, 0.4615, 0.9913], ["O", 0.7229, 0.3092, 0.4195], ["Be", 0.1049, 0.565, 0.8198], ["O", 0.326, 0.7834, 0.7575], ["Al", 0.3873, 0.4999, 0.5291], ["Al", 0.8394, 0.703, 0.4476], ["Be", 0.7377, 0.5652, 0.9042], ["O", 0.3761, 0.3236, 0.7579], ["O", 0.1239, 0.2659, 0.7333], ["O", 0.7732, 0.774, 0.1075], ["Al", 0.3761, 0.7419, 0.2606], ["Al", 0.8478, 0.0878, 0.1526], ["O", 0.9284, 0.0108, 0.2555], ["Al", 0.7461, 0.5711, 0.3106], ["Al", 0.2623, 0.0557, 0.9585], ["O", 0.285, 0.8508, 0.5406], ["Al", 0.5958, 0.902, 0.7145], ["O", 0.4652, 0.9475, 0.6321], ["Be", 0.38, 0.8932, 0.4482], ["Al", 0.5165, 0.965, 0.9619], ["O", 0.1376, 0.8829, 0.2325], ["O", 0.858, 0.6016, 0.973], ["O", 0.4088, 0.1383, 0.2547], ["O", 0.7479, 0.1293, 0.7112], ["Al", 0.5154, 0.6794, 0.8668], ["O", 0.7424, 0.1998, 0.1737], ["O", 0.3767, 0.3598, 0.1788], ["Be", 0.0267, 0.6961, 0.6078], ["O", 0.9979, 0.4724, 0.8056], ["O", 0.6101, 0.9178, 0.253], ["O", 0.571, 0.7599, 0.7532], ["Al", 0.5102, 0.3076, 0.6776], ["Be", 0.3092, 0.8151, 0.8941], ["Be", 0.1342, 0.8808, 0.5579], ["O", 0.459, 0.8033, 0.3821], ["O", 0.4868, 0.5407, 0.7988], ["O", 0.9561, 0.1084, 0.6751], ["Be", 0.245, 0.9137, 0.1608], ["Al", 0.2771, 0.3306, 0.0683], ["Be", 0.6891, 0.8958, 0.1299], ["Be", 0.8846, 0.742, 0.9919], ["Al", 0.4056, 0.0839, 0.5721], ["O", 0.1432, 0.3185, 0.1533], ["O", 0.0737, 0.9367, 0.4497], ["Al", 0.2558, 0.2854, 0.6583], ["Al", 0.7749, 0.3105, 0.2708], ["N", 0.5323, 0.4452, 0.5751], ["O", 0.5298, 0.0718, 0.0739], ["O", 0.9843, 0.765, 0.0852], ["N", 0.0929, 0.6779, 0.7273], ["N", 0.935, 0.7798, 0.3373], ["Al", 0.9256, 0.9379, 0.3916], ["O", 0.7224, 0.4475, 0.2147], ["Be", 0.4448, 0.2699, 0.2485], ["N", 0.9407, 0.3315, 0.3222], ["Al", 0.1188, 0.7138, 0.0368], ["Al", 0.0723, 0.0247, 0.1857], ["Al", 0.0209, 0.2883, 0.0622], ["Be", 0.863, 0.217, 0.702], ["O", 0.111, 0.7331, 0.5093], ["O", 0.1011, 0.9229, 0.6883], ["Al", 0.8122, 0.7401, 0.7291], ["O", 0.3668, 0.9464, 0.9255], ["O", 0.1676, 0.8151, 0.9251], ["O", 0.2627, 0.1292, 0.6309], ["Al", 0.1094, 0.0835, 0.7044], ["O", 0.8929, 0.7234, 0.5954], ["O", 0.8861, 0.5872, 0.2078], ["O", 0.2454, 0.7104, 0.3517], ["Al", 0.2492, 0.6573, 0.7077], ["Al", 0.724, 0.3168, 0.8861], ["O", 0.3729, 0.8872, 0.1901], ["O", 0.6361, 0.6444, 0.9547], ["Al", 0.3622, 0.4569, 0.8399], ["Be", 0.664, 0.1198, 0.0605], ["O", 0.5112, 0.3548, 0.3302], ["Be", 0.2337, 0.4036, 0.4233], ["O", 0.2262, 0.2772, 0.3816], ["Be", 0.4251, 0.46, 0.267], ["O", 0.5899, 0.0031, 0.8313], ["Be", 0.3623, 0.8577, 0.6546], ["O", 0.1983, 0.0169, 0.0888], ["Al", 0.0647, 0.8151, 0.8032], ["Al", 0.9713, 0.5005, 0.3162], ["Al", 0.8561, 0.3776, 0.4681], ["N", 0.756, 0.571, 0.7497], ["O", 0.7488, 0.0068, 0.0738], ["O", 0.9094, 0.7904, 0.8491], ["O", 0.3891, 0.7025, 0.9529], ["Be", 0.173, 0.2178, 0.8746], ["O", 0.4323, 0.6014, 0.1997], ["O", 0.8754, 0.3432, 0.6132], ["O", 0.137, 0.1178, 0.2896], ["O", 0.6837, 0.1809, 0.936], ["Al", 0.8657, 0.4489, 0.7286], ["Al", 0.485, 0.002, 0.2076], ["O", 0.2883, 0.2123, 0.9671], ["Al", 0.5725, 0.319, 0.4652], ["Be", 0.9749, 0.5176, 0.9564], ["O", 0.6294, 0.3535, 0.7655], ["Al", 0.8119, 0.496, 0.0887], ["Be", 0.6633, 0.7438, 0.0351], ["O", 0.982, 0.1433, 0.0967], ["Be", 0.8972, 0.7391, 0.1952], ["O", 0.1239, 0.4955, 0.3498], ["Be", 0.6807, 0.1025, 0.8251], ["N", 0.8591, 0.5338, 0.4305], ["O", 0.2359, 0.6786, 0.131], ["N", 0.5052, 0.2039, 0.5603], ["O", 0.0925, 0.5842, 0.9591], ["O", 0.9363, 0.4128, 0.0546], ["O", 0.0886, 0.3031, 0.931], ["O", 0.355, 0.0278, 0.4346], ["O", 0.269, 0.3994, 0.5579], ["O", 0.719, 0.4395, 0.972], ["Al", 0.6122, 0.5051, 0.7063], ["Al", 0.2806, 0.1324, 0.3468], ["Al", 0.8287, 0.0172, 0.6346], ["O", 0.3213, 0.6311, 0.5724], ["Al", 0.3508, 0.6016, 0.0642], ["Be", 0.251, 0.7211, 0.4954], ["O", 0.2407, 0.5235, 0.7823], ["Be", 0.0274, 0.3361, 0.8166], ["O", 0.3377, 0.4972, 0.3762], ["O", 0.8658, 0.306, 0.8166], ["N", 0.6925, 0.7055, 0.3723], ["O", 0.5835, 0.8489, 0.0322], ["O", 0.8262, 0.9927, 0.4876], ["O", 0.1559, 0.082, 0.8522], ["Al", 0.095, 0.8014, 0.3592], ["Be", 0.5999, 0.8086, 0.3427], ["Al", 0.094, 0.2694, 0.2951], ["Be", 0.2292, 0.5757, 0.3343]]}, "structure_after_r2scan": {"lattice_angstrom": [[11.04, 0.1, 0.071], [0.1, 11.371, 0.024], [0.071, 0.024, 11.735]], "sites_fractional": [["O", 0.7566, 0.9018, 0.6842], ["O", 0.3387, 0.4599, 0.99], ["O", 0.7279, 0.305, 0.4219], ["Be", 0.1051, 0.5685, 0.8221], ["O", 0.3386, 0.7772, 0.753], ["Al", 0.3914, 0.4964, 0.5296], ["Al", 0.8322, 0.7007, 0.4498], ["Be", 0.7377, 0.5624, 0.9077], ["O", 0.3776, 0.3235, 0.7579], ["O", 0.1242, 0.2707, 0.741], ["O", 0.7684, 0.7703, 0.1072], ["Al", 0.3672, 0.7413, 0.2527], ["Al", 0.8437, 0.0907, 0.1569], ["O", 0.9236, 0.0129, 0.2583], ["Al", 0.7426, 0.5713, 0.312], ["Al", 0.2551, 0.05, 0.9582], ["O", 0.285, 0.8477, 0.5401], ["Al", 0.6006, 0.9119, 0.7167], ["O", 0.4669, 0.946, 0.6358], ["Be", 0.3744, 0.8915, 0.4425], ["Al", 0.5151, 0.968, 0.9592], ["O", 0.1396, 0.8857, 0.2434], ["O", 0.8573, 0.6016, 0.9784], ["O", 0.4166, 0.1328, 0.2579], ["O", 0.7465, 0.1395, 0.7113], ["Al", 0.519, 0.6817, 0.8598], ["O", 0.7336, 0.2022, 0.1779], ["O", 0.3908, 0.3548, 0.1754], ["Be", 0.0171, 0.6964, 0.6102], ["O", 0.9996, 0.4745, 0.8154], ["O", 0.6134, 0.9142, 0.2463], ["O", 0.6057, 0.7652, 0.7625], ["Al", 0.5159, 0.3016, 0.6783], ["Be", 0.3087, 0.8133, 0.8875], ["Be", 0.1248, 0.8807, 0.5586], ["O", 0.4514, 0.8043, 0.3716], ["O", 0.4871, 0.5469, 0.791], ["O", 0.959, 0.117, 0.6646], ["Be", 0.2407, 0.9038, 0.1565], ["Al", 0.2896, 0.3262, 0.067], ["Be", 0.6908, 0.8941, 0.1257], ["Be", 0.8802, 0.7422, 0.996], ["Al", 0.4051, 0.0813, 0.5726], ["O", 0.1518, 0.3186, 0.1521], ["O", 0.066, 0.938, 0.4524], ["Al", 0.2558, 0.2872, 0.6611], ["Al", 0.7718, 0.3107, 0.2739], ["N", 0.539, 0.4387, 0.5773], ["O", 0.5257, 0.073, 0.0691], ["O", 0.9835, 0.7689, 0.0861], ["N", 0.0886, 0.6782, 0.7257], ["N", 0.9262, 0.7827, 0.3393], ["Al", 0.9152, 0.9427, 0.3918], ["O", 0.7188, 0.4496, 0.2169], ["Be", 0.4547, 0.2638, 0.2494], ["N", 0.9422, 0.3322, 0.3197], ["Al", 0.1203, 0.7205, 0.0301], ["Al", 0.0714, 0.0244, 0.1901], ["Al", 0.0251, 0.2886, 0.0665], ["Be", 0.8658, 0.2244, 0.6991], ["O", 0.1036, 0.7344, 0.5121], ["O", 0.0959, 0.9225, 0.6874], ["Al", 0.7911, 0.7432, 0.7334], ["O", 0.365, 0.943, 0.9199], ["O", 0.1632, 0.8157, 0.9142], ["O", 0.2596, 0.1295, 0.6326], ["Al", 0.1109, 0.0836, 0.7052], ["O", 0.8774, 0.7191, 0.5978], ["O", 0.8855, 0.5886, 0.2093], ["O", 0.2403, 0.7059, 0.3532], ["Al", 0.251, 0.6558, 0.7054], ["Al", 0.7268, 0.3183, 0.8872], ["O", 0.3742, 0.887, 0.1834], ["O", 0.6305, 0.6414, 0.9576], ["Al", 0.3659, 0.4569, 0.8401], ["Be", 0.6622, 0.1199, 0.0561], ["O", 0.515, 0.3462, 0.3344], ["Be", 0.2378, 0.3984, 0.4255], ["O", 0.2314, 0.2745, 0.381], ["Be", 0.431, 0.4541, 0.2667], ["O", 0.5897, 0.0095, 0.832], ["Be", 0.3631, 0.8551, 0.6504], ["O", 0.1872, 0.0027, 0.082], ["Al", 0.0538, 0.8149, 0.8003], ["Al", 0.9715, 0.4991, 0.3137], ["Al", 0.86, 0.3781, 0.468], ["N", 0.7557, 0.5679, 0.7566], ["O", 0.7516, 0.0078, 0.0745], ["O", 0.8968, 0.7899, 0.8512], ["O", 0.3889, 0.7015, 0.9467], ["Be", 0.1752, 0.2177, 0.8739], ["O", 0.4288, 0.5971, 0.1978], ["O", 0.8787, 0.3522, 0.6128], ["O", 0.1422, 0.1189, 0.2842], ["O", 0.6907, 0.1807, 0.9363], ["Al", 0.8722, 0.4531, 0.7296], ["Al", 0.4863, 0.999, 0.2003], ["O", 0.2913, 0.2051, 0.9693], ["Al", 0.5741, 0.3126, 0.4683], ["Be", 0.9787, 0.5187, 0.9614], ["O", 0.6283, 0.3521, 0.771], ["Al", 0.8094, 0.4968, 0.092], ["Be", 0.6568, 0.7413, 0.0353], ["O", 0.9817, 0.1466, 0.1041], ["Be", 0.896, 0.7393, 0.1968], ["O", 0.127, 0.4907, 0.35], ["Be", 0.6849, 0.1067, 0.8257], ["N", 0.8587, 0.5336, 0.4272], ["O", 0.2426, 0.6981, 0.1242], ["N", 0.5057, 0.2008, 0.5629], ["O", 0.0986, 0.5878, 0.9599], ["O", 0.9411, 0.4165, 0.0597], ["O", 0.0873, 0.2994, 0.9351], ["O", 0.3545, 0.027, 0.4393], ["O", 0.2686, 0.3962, 0.5569], ["O", 0.7197, 0.4368, 0.9759], ["Al", 0.6154, 0.5, 0.7055], ["Al", 0.2849, 0.1292, 0.3475], ["Al", 0.8275, 0.0299, 0.6268], ["O", 0.3204, 0.628, 0.5708], ["Al", 0.3555, 0.6032, 0.0604], ["Be", 0.2476, 0.7188, 0.4958], ["O", 0.242, 0.5252, 0.7833], ["Be", 0.0252, 0.3363, 0.8251], ["O", 0.3453, 0.4929, 0.38], ["O", 0.8713, 0.3073, 0.8131], ["N", 0.6822, 0.7016, 0.3759], ["O", 0.5823, 0.8519, 0.0287], ["O", 0.8161, 0.0092, 0.4837], ["O", 0.154, 0.0822, 0.8499], ["Al", 0.0896, 0.8027, 0.3633], ["Be", 0.5952, 0.8075, 0.3365], ["Al", 0.0998, 0.272, 0.2914], ["Be", 0.2334, 0.571, 0.3428]]}, "run_times": ["r²SCAN and HSE06 on the channel's crystal in our DFT code (8 atoms): 8 s on 16 vCPUs (Intel Xeon).", "melt, quench and vibrations of the glass with PET-MAD, 6 runs (134 atoms): 3,129 to 3,821 s each on 4 vCPUs (AMD EPYC).", "r²SCAN relaxation of the glass in our DFT code, 6 runs (134 atoms): 123 to 584 s each on 16 vCPUs (Intel Xeon).", "levels of the glass in our DFT code, once with HSE06 and twice with dielectric-dependent PBE0, 6 runs (134 atoms): 179 to 458 s each on 16 vCPUs (Intel Xeon).", "melt and quench of the insulator on the channel with PET-MAD, 10 runs (307 atoms): 661 to 3,464 s each on 16 vCPUs (AMD EPYC, Intel Xeon).", "r²SCAN relaxation of the stack in our DFT code, 10 runs (403 atoms): 183 to 529 s each on 16 vCPUs (Intel Xeon)."]}